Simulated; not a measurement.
{"formula": "CuHg2GaSe4", "space_group": "I-42m", "property": "quasiparticle band gap", "method": {"name": "G₀W₀ from HSE06 with the DFT code's correction for the incomplete basis, without phonons or spin–orbit coupling", "program": "The DFT code, with the basis correction from", "known_error": "In our tests on 40 compounds of Cu, G₀W₀ from HSE06 with the basis correction and the self-energy's diagonal alone missed 27 measured band gaps by 0.2 eV on average (by 5% in the median) and by 0.9 at worst, and was too wide in 20 and too narrow in 7. It lay from 0.15 eV above to 0.96 eV above the 13 measured optical gaps, which excitons can lower, and differed from them by 14% in the median. Spin–orbit coupling was included in 1 of those tests."}, "notes": ["Spin–orbit coupling on Hg can narrow the gap by tenths of an eV or more where its p or d states form a band edge, above all a degenerate one.", "The remaining notes are on the crystal's structure and ground state.", "r²SCAN+rVV10 puts Cu's and Ag's filled d levels too high, so such a compound's gap is typically 0.6 to 1.1 eV too narrow, and can close."], "values": {"band_gap_eV": 0.65, "gap_type": "direct", "valence_top_at": "Γ", "conduction_bottom_at": "Γ", "least_direct_gap_eV": 0.65, "numerical_error_eV": 0.25, "quasiparticle_weight_at_valence_top": 0.72, "quasiparticle_weight_at_conduction_bottom": 0.76, "gap_between_the_same_states_in_HSE06_eV": 0.48, "gap_between_the_same_states_with_bare_exchange_eV": 6.1, "band_gap_with_spin_orbit_eV": null}, "structure": {"cell": {"a": 5.789, "c": 11.952}, "sites": [["Cu", "2a", 0, 0, 0], ["Hg", "4d", 0, 0.5, 0.25], ["Ga", "2b", 0, 0, 0.5], ["Se", "8i", 0.2486, 0.2486, 0.1085]], "relaxed_in": "r²SCAN+rVV10", "starting_structure": "a calculated one, made by putting other elements into a structure from the Materials Project or the Crystallography Open Database and relaxing it with the learned potential PET-OMat"}, "ground_state": {"method": "r²SCAN+rVV10", "program": "dft", "energy_above_hull_meV_per_atom": 24, "band_gap_eV": 0.0, "band_gap_with_spin_orbit_eV": 0.0, "magnetic_order": "none"}, "notes_on_the_results": {"notes": ["On 64 k-points, with the screening and the empty bands cut off at 100 eV, G₀W₀'s gap is an unconverged 0.39 eV between the final edge states. Extrapolating the mesh, from 32 and 64 points, changes that by +0.05 eV. The DFT code's own correction for the incomplete basis, taken from two further runs on that finer mesh, one without it and one with it and with the program's own choice of bands and screening cutoff, changes it by +0.20 eV. The numerical error is about ±0.25 eV, mostly from the basis. The basis's share of that error isn't measured for this crystal, but is taken as 40% of the correction, and at least 0.25 eV.", "The compact d levels of Cu converge very slowly with the basis in GW, so where they form a band edge, the gap rests on the DFT code's correction for that basis, and may be off by a few tenths of an eV.", "The gap with spin–orbit coupling isn't given. The coupling's effect is taken from r²SCAN's band edges, and without a hybrid the crystal has hardly any gap.", "As is usual, this G₀W₀ takes only the self-energy's diagonal, and linearises the quasiparticle equation. The weights Z are from the runs without the basis correction.", "The DFT code gives the quasiparticle levels and their correction for the basis, and our own scripts extrapolate them in k-points and interpolate them onto a denser mesh of k-points."]}, "run_times": {"this_property": ["G₀W₀@HSE06 quasiparticle energies with their ground state, 2 runs (8 atoms, 523 bands, 100 eV screening cutoff): 32 s (32 k-points) and 99 s (4×4×4 k-mesh) on 16 vCPUs.", "r²SCAN+rVV10 single point with band energies (8 atoms, 245 k-points, bands at 9 k-points): 26 s on 4 vCPUs (Intel Xeon).", "G₀W₀@HSE06 quasiparticle energies without the basis correction, with their ground state (8 atoms, 4×4×4 k-mesh, 523 bands, 100 eV screening cutoff): 2.4 min on 4 vCPUs (Intel Xeon).", "G₀W₀@HSE06 quasiparticle energies with the basis correction, with their ground state (8 atoms, 4×4×4 k-mesh, 340 bands, 100 eV screening cutoff): 2.2 min on 4 vCPUs (Intel Xeon).", "r²SCAN single point (8 atoms, 75 k-points): 8 s on 4 vCPUs (Intel Xeon 6975P-C).", "r²SCAN single point (8 atoms, 432 k-points): 20 s on 4 vCPUs (AMD EPYC).", "r²SCAN single point with band energies, 2 runs (8 atoms, 245 k-points): 13 s (bands at 3 k-points) and 34 s (bands at 105 k-points) on 4 vCPUs (AMD EPYC).", "r²SCAN single point with band energies (8 atoms, 245 k-points, bands at 336 k-points): 21 s on 16 vCPUs (AMD EPYC).", "Together these used 66 vCPU-minutes."]}}